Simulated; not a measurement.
{"formula": "Li2HgHfF8", "space_group": "I-4", "property": "refractive index and optical absorption", "method": {"name": "r²SCAN by independent particles, moved to HSE06's gap, without excitons, local fields, phonons or spin–orbit coupling", "program": "dft", "known_error": "In our tests on 54 crystals with direct gaps over 1.2 eV, it missed the refractive index measured below the gap by 3% on average, while Abbe numbers were about a quarter too high, and absorption near the edge was often only half the measured."}, "notes": ["If p, d or f levels of Hg form a band edge, spin–orbit coupling mixes them, which can brighten a weak or forbidden transition, though not one that parity forbids, and can shrink the spread between polarisations.", "The onsets rest on HSE06's gap, which is too narrow in such halides, and leave out excitons, which lower a real edge and so take back part of that error. In our tests on five, that gap lay from 1.5 eV under the measured edge of absorption to 0.3 above it.", "The remaining notes are on the crystal's structure and ground state.", "The gap of a halide in r²SCAN is typically 25 to 35% too narrow, by our tests.", "With spin–orbit coupling a gap in r²SCAN is usually too narrow, so it needn't be nearer the real one than the gap without."], "caution": "Some of these results are doubtful; see the notes after them.", "structure": {"cell": {"a": 5.107, "c": 10.688}, "sites": [["Li", "2a", 0, 0, 0], ["Li", "2c", 0, 0.5, 0.25], ["Hg", "2b", 0, 0, 0.5], ["Hf", "2d", 0, 0.5, 0.75], ["F", "8g", 0.1434, 0.2868, 0.9099], ["F", "8g", 0.1877, 0.7841, 0.3171]], "relaxed_in": "r²SCAN", "starting_structure": "a calculated one, made by putting other elements into a structure from the Materials Project or the Crystallography Open Database and relaxing it with the learned potential PET-OMat"}, "values": {"refractive_index_at_long_wavelengths": 1.57, "electronic_permittivity": 2.46, "refractive_index_at_589_nm": 1.58, "refractive_index_at_589_nm_by_polarisation": {"across c": 1.57, "along c": 1.59}, "birefringence_at_long_wavelengths": 0.015, "birefringence_at_589_nm": 0.016, "abbe_number": 69, "onset_of_direct_absorption_at_1_per_μm_eV": 6.38, "onset_above_band_gap_eV": 0.31, "onset_of_direct_absorption_at_10_per_μm_eV": 6.98, "direct_absorption_at_589_nm_per_μm": 0, "efficiency_of_an_ideal_solar_cell_0.5_μm_thick_by_direct_absorption_percent": 0.0}, "ground_state": {"method": "r²SCAN", "program": "dft", "energy_above_hull_meV_per_atom": 0, "magnetic_order": "none"}, "notes_on_the_results": {"notes": ["Every transition is moved up by 1.47 eV, which makes the least direct gap 6.29 eV, as in HSE06. The band gap in HSE06 is 6.07 eV, and without phonons nothing is absorbed between the two.", "The transition across r²SCAN's least direct gap, at Γ, is weak: its Kane energy 2|p|²/m is 0.16 eV, as a mean over polarisations (0.00 across c and 0.49 along c). The first transition at that point whose mean Kane energy is 1 eV or more lies 0.54 eV higher.", "Some polarisation reaches 1 per μm at 6.30 eV, and at 6.40 eV all of them do, a spread of 0.09 eV. By axis, it is first reached at 6.40 eV across c and 6.30 eV along c.", "Up to 13 eV, the mean ε₂, smoothed by 0.1 eV, has peaks of 1.5 at 8.0 eV and 1.3 at 10.2 eV.", "Spin–orbit coupling, which is left out, narrows the least direct gap by 0.21 eV, and may move the onsets by as much."]}, "run_times": {"this_property": ["HSE06 single point with band energies (12 atoms, 4×4×4 k-mesh, bands at 1 k-point): 12 s on 16 vCPUs (Intel Xeon 6975P-C).", "r²SCAN single point with independent-particle optics (12 atoms, 128 k-points, 92 bands, k·p interpolation between the k-points): 61 s on 4 vCPUs (Intel Xeon).", "r²SCAN single point with independent-particle optics (12 atoms, 128 k-points, 1 k-point for the optics, 27 empty bands): 31 s on 4 vCPUs (Intel Xeon).", "Together these used 9.3 vCPU-minutes."]}}